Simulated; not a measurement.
{"formula": "RbY2InSe4", "space_group": "P-6m2", "property": "spin–orbit splittings at the band edges", "method": {"name": "r²SCAN with spin–orbit coupling", "program": "dft", "known_error": "In our tests on 11 semiconductors with no atom heavier than tellurium, r²SCAN's split-off energies were typically 5% under the measured ones (in Carrier and Wei, arXiv:cond-mat/0403409), while its gaps are usually too narrow, and its spin splittings have had only one test against measurement (Sakano et al., arXiv:1205.3005)."}, "notes": ["The bands, and so the gap, were made self-consistent with spin–orbit coupling, with no atom moved.", "The remaining notes are on the crystal's structure and ground state.", "The gap in r²SCAN+rVV10 is typically 20 to 30% too narrow, by our tests."], "structure": {"cell": {"a": 4.146, "c": 15.624}, "sites": [["Rb", "1a", 0, 0, 0], ["Y", "2h", "1/3", "2/3", 0.2549], ["In", "1f", "2/3", "1/3", 0.5], ["Se", "2g", 0, 0, 0.357], ["Se", "2i", "2/3", "1/3", 0.1536]], "relaxed_in": "r²SCAN+rVV10", "starting_structure": "a calculated one from the Open Quantum Materials Database"}, "values": {"r²SCAN_gap_without_the_coupling_eV": 1.59, "r²SCAN_gap_with_the_coupling_eV": 1.56, "valence_top_at": "A", "conduction_bottom_at": "M", "valence_spin_splitting_meV": 0, "valence_spin_splitting_coefficient_α_eV_Å": "under 0.05", "conduction_spin_splitting_meV": 0, "conduction_spin_splitting_coefficient_α_eV_Å": "under 0.05"}, "ground_state": {"method": "r²SCAN+rVV10", "program": "dft", "energy_above_hull_meV_per_atom": 20, "magnetic_order": "none"}, "notes_on_the_results": {"notes": ["Without the coupling, neither edge is a threefold level that lies clear of the other bands, so no split-off energy is given.", "Spins at the valence edge: the band's two branches lie within 1 meV of each other. Near A they have no splitting that is linear in k, or one with a coefficient under 0.05 eV Å.", "Spins at the conduction edge: the band's two branches lie within 1 meV of each other. Near M they have no splitting that is linear in k, or one with a coefficient under 0.05 eV Å. The fit gives about 0.033, which is too small to be resolved here."]}, "run_times": {"this_property": ["r²SCAN single point, 2 runs (8 atoms): 12 s (72 k-points) and 12 s (243 k-points) on 4 vCPUs (Intel Xeon).", "r²SCAN single point with band energies, 2 runs (8 atoms, 72 k-points): 23 s (bands at 48 k-points) and 26 s (bands at 43 k-points) on 4 vCPUs (Intel Xeon).", "r²SCAN+SOC single point with band energies (8 atoms, 72 k-points, with a search for the band edges over many further k-points): 46 s on 16 vCPUs (Intel Xeon).", "Together these used 17 vCPU-minutes."]}}